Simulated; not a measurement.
{"formula": "MgSn2F6", "space_group": "P2_1/c", "property": "orbital make-up of the electronic states", "method": {"name": "r²SCAN, with Löwdin's projections of the states", "program": "our DFT code", "known_error": "In our tests on 61 crystals, our DFT code and VASP agreed within 0.05 eV on a centre and 1 point on a share nine times in ten, but another choice of orbitals often changes a share by 10 to 60% of itself, and typically moves a centre by 0.1 eV, or by 0.3 for an early metal's d and 0.7 for a metal's p."}, "notes": ["Our DFT code projects the states on free atoms' orbitals, made orthogonal by Löwdin's method, and our own script averages over energy, so counts and shares are approximate.", "A shell's centre is the mean energy of the middle 80% of its filled states, over all its element's atoms, and its marks are the means around their 10% and 90% points. Its count includes its share of the bonds, so a formally empty shell has one too.", "What a shell has below the lowest energy that is counted, as in the 2s bands of N, O and F, is left out, so its count can be short.", "Energies are from the valence-band top, and states are counted down to −12 eV, or −17 for Sn 5s. A shell may have gaps between its marks, so its centre is a mean and needn't be a level. Weight in a distant band can pull a mark far out, and the centre too.", "The shares of the highest filled and the lowest empty state are means over any states that are degenerate with them. Those within 0.3 eV can differ, since a flatter band nearby can outweigh that state.", "The rest of the states lies in shells that aren't named, such as most elements' outer s, or in no orbital, as between the atoms. Most metals' empty p shells aren't projected on, so their neighbours' counts and shares take in part of that weight.", "These states are calculated without spin–orbit coupling, which would split Sn 5p.", "The remaining notes are on the crystal's structure and ground state.", "The gap of a halide in r²SCAN is typically 25 to 35% too narrow, by our tests."], "structure": {"cell": {"a": 5.533, "b": 7.756, "c": 9.393, "beta": 124.01}, "sites": [["Mg", "2a", 0, 0, 0], ["Sn", "4e", 0.2648, 0.1197, 0.7411], ["F", "4e", 0.1799, 0.1169, 0.2239], ["F", "4e", 0.2978, 0.6848, 0.6088], ["F", "4e", 0.2715, 0.1313, 0.9657]], "relaxed_in": "r²SCAN", "starting_structure": "a calculated one from the Alexandria database"}, "values": {"filled_shells": {"Sn 5s": {"electrons_per_atom": 1.7, "centre_eV": -2.74, "lower_mark_eV": -6.6, "upper_mark_eV": -0.1}, "Sn 5p": {"electrons_per_atom": 0.8, "centre_eV": -2.81, "lower_mark_eV": -4.8, "upper_mark_eV": -0.2}, "F 2p": {"electrons_per_atom": 5.7, "centre_eV": -3.63, "lower_mark_eV": -5.4, "upper_mark_eV": -2.6}}, "shares_within_0.3_eV_of_the_valence_band_top_percent": {"Sn 5s": 55, "F 2p": 30, "Sn 5p": 13, "the rest": 2}, "shares_within_0.3_eV_of_the_conduction_band_bottom_percent": {"Sn 5p": 81, "F 2p": 8, "the rest": 11}, "shares_of_the_highest_filled_state_percent": {"Sn 5s": 54, "F 2p": 32, "Sn 5p": 13, "the rest": 1}, "shares_of_the_lowest_empty_state_percent": {"Sn 5p": 81, "F 2p": 8, "the rest": 11}}, "ground_state": {"method": "r²SCAN", "program": "our DFT code", "energy_above_hull_meV_per_atom": 24, "magnetic_order": "none"}, "notes_on_the_results": {"notes": ["The remaining notes are on the crystal's structure and ground state.", "An estimate puts this formula's other structure higher. It rests on a stored DFT result in our DFT code's r²SCAN+rVV10, shifted by a fit to the scale of our DFT code's r²SCAN. Only the shift depends on a structure that a learned potential relaxed."]}, "run_times": {"this_property": ["Our DFT code, r²SCAN single point with density of states (18 atoms, 80 k-points, 490-point k-mesh for the density of states): 36 s on 16 vCPUs (AMD EPYC)."]}}